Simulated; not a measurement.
{"formula": "Ba3InBi3", "space_group": "Cmce", "property": "Bader charges", "method": {"name": "r²SCAN+rVV10, with Bader's analysis of the density", "program": "our DFT code", "known_error": "In our tests on over 100 crystals, our DFT code's and VASP's mean charges of an element differed by 0.01 e in the median, and by about 0.3 e at most, in perchlorates, where our DFT code's match a calculation with all the electrons."}, "notes": ["Sites are numbered by element in the order of the structure's list, and are given only where an element's atoms differ by 0.05 e or more.", "A Bader charge is not an oxidation state: in a salt it's usually smaller, and in an alloy it also counts how the atoms share the space.", "Our own script averages the atoms' charges, and gives any maximum of the density on a bond between two like atoms of a non-metal or metalloid to those atoms.", "The values leave out spin–orbit coupling.", "The remaining notes are on the crystal's structure and ground state.", "The ground state's band edges weren't searched for again with spin–orbit coupling, so its gap with that may be too wide. The ground state's two gaps alone don't show whether spin–orbit coupling has inverted the bands.", "Without spin–orbit coupling, the gap in r²SCAN+rVV10 of a compound of Pb, Bi or Po can be far wider than the real one, as it is in PbTe and Bi₂Te₃.", "With spin–orbit coupling a gap in r²SCAN+rVV10 is usually too narrow, unless the bands are inverted, so it needn't be nearer the real one than the gap without."], "caution": "The crystal's structure or ground state is in some doubt; see the notes after the results.", "values": {"mean_charges_e": {"Ba": 1.3, "In": 0.16, "Bi": -1.35}, "charges_of_unlike_sites_e": {"Bi1": -1.18, "Bi2": -1.43}, "mean_basin_volumes_Å3": {"Ba": 32.1, "In": 25.1, "Bi": 57.3}}, "structure": {"cell": {"a": 21.884, "b": 7.394, "c": 14.504}, "sites": [["Ba", "8f", 0, 0.195, 0.1431], ["Ba", "16g", 0.1749, 0.2007, 0.8719], ["In", "8d", 0.4126, 0, 0], ["Bi", "8f", 0, 0.2164, 0.3893], ["Bi", "16g", 0.1622, 0.2173, 0.6256]], "relaxed_in": "r²SCAN+rVV10", "starting_structure": "a calculated one from the Alexandria database"}, "ground_state": {"method": "r²SCAN+rVV10", "program": "our DFT code", "energy_above_hull_meV_per_atom": 5, "magnetic_order": "none"}, "notes_on_the_results": {"notes": ["The remaining notes are on the crystal's structure and ground state.", "The crystal lies 5 meV per atom above another structure of this formula, one built by analogy with a form of Ba₃InAs₃, in space group Pnma."]}, "run_times": {"this_property": ["Our DFT code, r²SCAN+rVV10 single point with Bader charges (28 atoms, 45 k-points): 37 s on 16 vCPUs (AMD EPYC)."]}}